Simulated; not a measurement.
{"formula": "CuScS2", "space_group": "P3m1", "property": "point defect", "of": {"defect": "F on S's site", "site": ["S", "1a", 0, 0, 0.6232]}, "method": {"name": "r²SCAN supercell at one k-point, searched from several starting structures in PBEsol, corrected for its size, and set against HSE06's band edges", "program": "VASP 6.6.1, with our DFT code for the band edges and the permittivity, and pydefect 0.10.1 for the correction", "known_error": "Twenty donors' levels were 0.15 eV from measured ones on average, but the seven deeper than 0.1 eV were 0.4 off and the worst 1.4; formation energies were 0.5 eV off for Schottky and Frenkel pairs, nearly all in halides, and a like calculation of neutral oxygen vacancies was 0.8 eV off."}, "notes": ["Charges from +1 to −1 were calculated, in a supercell of 48 atoms whose images lie 9.6 Å apart. There, at one mean-value k-point, away from Γ, VASP relaxed nine defect structures with PBEsol, and then, with r²SCAN, the best at each charge that the defect held. A relaxation stops, often at its first step in the second functional, once it is predicted to gain under 4 meV more in the first or 8 meV in the second, and that gain is counted. One that runs out of steps may have up to 50 meV left. The size correction (after Kumagai and Oba) uses a static permittivity of 12 to 21 by axis. Of two sites it is on the one that is lowest at a charge of +1, by 0.18 eV in PBEsol. Its other charges were started only there, and on another site its levels may differ.", "F₂ is taken as no richer than at 1000 K and 1 bar, and all else is at 0 K.", "Only the nearest neighbours are listed, so longer bonds may be left out.", "The remaining notes are on the crystal's structure and ground state.", "r²SCAN puts Cu's and Ag's filled d levels too high, so such a compound's gap is typically 0.6 to 1.1 eV too narrow, and can close."], "caution": "Some of these results are doubtful; see the notes after them.", "structure": {"cell": {"a": 3.735, "c": 5.997}, "sites": [["Cu", "1a", 0, 0, 0], ["Sc", "1b", "1/3", "2/3", 0.3989], ["S", "1a", 0, 0, 0.6232], ["S", "1c", "2/3", "1/3", 0.1401]], "relaxed_in": "r²SCAN", "starting_structure": "a measured one from the Crystallography Open Database"}, "values": {"host_band_gap_eV": 1.89, "stable_charges": [1, 0], "transition_levels": [{"charges": "+1/0", "above_valence_band_eV": 1.86, "below_conduction_band_eV": 0.03, "kind": "shallow donor"}], "formation_energy_with_fermi_level_at_valence_band_top_eV": {"+1": 0.42, "0": 2.27}, "formation_energy_with_fermi_level_in_mid_gap_eV": 1.36, "growth_for_these_energies": {"favours_the_defect": "most", "chemical_potentials_from_elements_at_0_K_eV": {"F": -4.32, "S": -0.96}, "in_equilibrium_with": ["elemental Cu", "solid Sc₂S₃ from the Materials Project", "solid ScF₃ from the Materials Project"]}}, "ground_state": {"method": "r²SCAN", "program": "our DFT code", "energy_above_hull_meV_per_atom": 0, "magnetic_order": "none"}, "notes_on_the_results": {"notes": ["Aligned by the mean electrostatic potential, HSE06's valence-band top lies 0.55 eV below r²SCAN's, and its conduction-band bottom 0.23 eV above r²SCAN's, whose gap is 1.11 eV with the supercell's settings. Unless it is said below, a deep level stays put while those edges move, so its depth changes by that edge's shift.", "The level (+1/0) is shallow: no deeper state of its electron was found by a search that began in PBEsol, and a hydrogen-like model with a calculated band mass of 0.8 free-electron masses binds it by roughly 0.035 eV.", "At a charge of +1, it has 3 Sc at 2.26 Å, where S had 1 Cu at 2.26 Å and 3 Sc at 2.54 Å (of which 1 Cu is now 3.35 Å away), and lies 0.6 Å off the site.", "At a charge of −1 the extra electrons spread widely from each of the search's usual starting structures that settled in PBEsol, whose conduction band lies too low. So four distorted starting structures were relaxed again at a k-point where that band lies 0.12 eV higher. None gave a settled structure with those electrons localised in the gap. A DX centre isn't ruled out."]}, "run_times": {"this_property": ["Our DFT code, r²SCAN single point (4 atoms, 144 k-points): 5 s on 4 vCPUs (AMD EPYC).", "Our DFT code, HSE06 single point with band energies (4 atoms, 243 k-points, bands at 2 k-points): 26 s on 16 vCPUs (AMD EPYC).", "Our DFT code, r²SCAN single point with band energies (4 atoms, 288 k-points, bands at 4 k-points): 6 s on 4 vCPUs (AMD EPYC).", "Our DFT code, r²SCAN DFPT Γ-point phonons, permittivity and Born charges with their ground state (4 atoms, 243 k-points, further k-points of its own for the field's response): 38 s on 4 vCPUs (AMD EPYC).", "pydefect, finite-size charge corrections, 8 runs: 1 to 3 s each on 4 vCPUs, summing to 17 s.", "Its runs, timed or not, include those on the perfect crystal, and any on an element, but not those behind its hull of competing phases."]}}